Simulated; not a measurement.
{"formula": "Ca8CuSn2", "space_group": "C2/m", "property": "orbital make-up of the electronic states", "method": {"name": "r²SCAN, with Löwdin's projections of the states", "program": "our DFT code", "known_error": "In our tests on 61 crystals, our DFT code and VASP agreed within 0.05 eV on a centre and 1 point on a share nine times in ten, but another choice of orbitals often changes a share by 10 to 60% of itself, and typically moves a centre by 0.1 eV, or by 0.3 for an early metal's d and 0.7 for a metal's p."}, "notes": ["Our DFT code projects the states on free atoms' orbitals, made orthogonal by Löwdin's method, and our own script averages over energy, so counts and shares are approximate.", "A shell's centre is the mean energy of the middle 80% of its filled states, over all its element's atoms, and its marks are the means around their 10% and 90% points. Its count includes its share of the bonds, so a formally empty shell has one too.", "Energies are from the Fermi level, and states are counted down to −12 eV, or −17 for Sn 5s and Sn 5p. A shell may have gaps between its marks, so its centre is a mean and needn't be a level. Weight in a distant band can pull a mark far out, and the centre too.", "Densities of states are of both spins, and are converged to about 5%, except beside narrow peaks and in dips. Those at the Fermi level are averaged over about 0.1 eV, so beside a steep edge they take in its tail.", "The rest of the states lies in shells that aren't named, such as most elements' outer s, or in no orbital, as between the atoms. Most metals' empty p shells aren't projected on, so their neighbours' counts and shares take in part of that weight.", "The empty d shell of Ca is projected on for the shares, and not for the counts.", "The d shell of Ca is wide enough to take in part of the neighbours' states, so its weight at the Fermi level can be too high.", "These states are calculated without spin–orbit coupling, which would split Sn 5p."], "structure": {"cell": {"a": 19.072, "b": 5.299, "c": 7.279, "beta": 108.38}, "sites": [["Ca", "4i", 0.0951, 0, 0.426], ["Ca", "4i", 0.1517, 0, 0.9464], ["Ca", "4i", 0.2938, 0, 0.7117], ["Ca", "4i", 0.476, 0, 0.2081], ["Cu", "2a", 0, 0, 0], ["Sn", "4i", 0.3148, 0, 0.2922]], "relaxed_in": "r²SCAN", "starting_structure": "a calculated one from the Alexandria database"}, "values": {"filled_shells": {"Cu 3d": {"electrons_per_atom": 9.9, "centre_eV": -2.81, "lower_mark_eV": -2.9, "upper_mark_eV": -2.7}, "Sn 5s": {"electrons_per_atom": 1.7, "centre_eV": -7.44, "lower_mark_eV": -7.8, "upper_mark_eV": -5.1}, "Sn 5p": {"electrons_per_atom": 4.5, "centre_eV": -1.99, "lower_mark_eV": -3.1, "upper_mark_eV": -0.9}}, "states_at_the_fermi_level_per_eV_per_atom": 0.48, "mean_states_per_eV_per_atom_in_ranges_from_the_fermi_level": {"−1.5 to 0 eV": 0.46, "−0.3 to 0 eV": 0.41, "0 to 0.3 eV": 0.62, "0 to 1.5 eV": 0.98}, "shares_at_the_fermi_level_percent": {"Ca 3d": 64, "Sn 5p": 5, "Cu 3d": 2, "the rest": 29}, "states_at_the_fermi_level_per_eV_per_atom_of_its_element": {"Ca 3d": 0.42, "Cu 3d": 0.1, "Sn 5s": 0.008, "Sn 5p": 0.13}}, "ground_state": {"method": "r²SCAN", "program": "our DFT code", "energy_above_hull_meV_per_atom": 63, "magnetic_order": "none"}, "notes_on_the_results": {"notes": ["Within 1.5 eV of the Fermi level the density of states, per eV and atom and averaged over about 0.1 eV, is highest (1.39) at +1.05 eV. Within 1.5 eV of the Fermi level it is lowest (0.12) at −1.30 eV."]}, "run_times": {"this_property": ["Our DFT code, r²SCAN single point with density of states, 2 runs (11 atoms, 245 k-points, 1,690-point k-mesh for the density of states): 84 to 88 s each on 16 vCPUs (AMD EPYC).", "Of these, the runs added for the analysis of the shells (methods run: r²SCAN) used 23 vCPU-minutes.", "Of these, the runs added for the analysis of the Fermi level (methods run: r²SCAN) used 22 vCPU-minutes.", "A calculation may also rest on runs that weren't added for it."]}}